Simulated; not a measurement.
{"formula": "MnF2", "space_group": "Pbcn", "property": "magnetic ordering temperature, exchange couplings and magnons", "method": {"name": "r²SCAN+U (U = 1.7 eV on Mn) fit to collinear orders' energies, with a classical Monte Carlo", "program": "The DFT code and UppASD 6.0.2", "known_error": "On oxides and fluorides with a U it was mostly too low, and came within a quarter of the measured ordering temperature for 7 of 9 in our first test but only 1 of 11 in a second, where it gave 0.1 to 2 times the measured one, and it was far too high for a ferromagnetic iodide."}, "notes": ["The couplings are from the energies of collinear orders, with the relaxed crystal held. 14 runs were made, in cells of up to 48 atoms. The k-meshes have 16 to 30 points.", "The magnons are from linear spin-wave theory without anisotropy.", "The Curie–Weiss temperature is much rougher than an ordering temperature, and can have the wrong sign where couplings compete.", "A coupling's neighbours are the number of such pairs that an atom of its first site has, on average.", "With the same couplings, quantum spins S would have mean-field and Curie–Weiss temperatures (S + 1)/S times as large as these classical ones.", "With a U the couplings and magnons may still be too strong. Classical spins order too low, which can hide that in the temperature.", "The remaining notes are on the crystal's structure and ground state.", "In our tests on five chlorides and bromides, the gap in r²SCAN with a U was up to 1.5 eV too narrow. We have tested no fluoride, whose gap may be several eV too narrow.", "r²SCAN+U can choose the wrong magnetic order, or give one to a crystal that really has none."], "caution": "The crystal's structure or ground state is in some doubt; see the notes after the results.", "values": {"neel_temperature_K": 60, "mean_field_temperature_K": 78, "curie_weiss_temperature_K": -68, "model_keeps_the_order": true, "magnon_bandwidth_meV": 8.6, "fastest_magnon_speed_km_per_s": 2.8, "slowest_magnon_speed_km_per_s": 2.4, "mean_spins_with_what_they_induce_μB": {"Mn": 5.0}, "chief_couplings": [{"pair": "Mn–Mn", "distance_Å": 3.34, "neighbours": 2, "spins": "parallel", "J_meV": 0.72}, {"pair": "Mn–Mn", "distance_Å": 3.77, "neighbours": 4, "spins": "opposed", "J_meV": -2.53}, {"pair": "Mn–Mn", "distance_Å": 3.82, "neighbours": 4, "spins": "opposed", "J_meV": -2.19}, {"pair": "Mn–Mn", "distance_Å": 4.68, "neighbours": 2, "spins": "parallel", "J_meV": -0.06}, {"pair": "Mn–Mn", "distance_Å": 5.82, "neighbours": 2, "spins": "parallel", "J_meV": -0.05}]}, "measured": ["Measured on MnF2 (body-centred tetragonal, P42/mnm): Curie-Weiss temperature -82 K.", "Measured on MnF2 (phase not stated): Curie-Weiss temperature -82 K (body-centred tetragonal magnetic ion lattice).", "Measured on MnF2 (P42/mnm): Curie-Weiss temperature -80 K (approximate, magnetic susceptibility).", "Measured on MnF2 (P42/mnm): Néel temperature 67.336 K (19F NMR).", "Measured on MnF2 (bc tetragonal): Néel temperature 67 K.", "Measured on MnF2 (rutile, P42/mnm): Néel temperature 67 K."], "structure": {"cell": {"a": 4.956, "b": 5.817, "c": 5.365}, "sites": [["Mn", "4c", 0, 0.1708, 0.25], ["F", "8d", 0.2285, 0.1059, 0.5789]], "relaxed_in": "r²SCAN+U (U = 1.7 eV on Mn)", "starting_structure": "a calculated one from the Materials Project"}, "ground_state": {"method": "r²SCAN+U", "program": "dft", "energy_above_hull_meV_per_atom": 0, "magnetic_order": "antiferromagnetic"}, "notes_on_the_results": {"notes": ["They are fitted to E = −Σ J e·e over pairs of unit vectors, so a positive J favours parallel spins. There are 7 couplings, out to 5.8 Å, which take in those of longer bonds. Of the couplings, 2 are too small to tell from none, and taken as none. The fit misses the energies by 0.05 meV per spin, where those energies span 19 meV per spin.", "All of one atom's couplings add up to: Mn +20.1 meV. In such a sum each counts as positive where it favours this order. In the model, parallel spins lie 19 meV per spin above this order, with the structure held.", "In the model this order is stable against every small turn, so no spiral, canting or other order lies lower.", "The remaining notes are on the crystal's structure and ground state.", "The crystal's relaxation began in space group P-42m with 12 atoms in the primitive cell, and didn't keep that symmetry.", "In rougher runs, whose k-points may differ, another magnetic order has nearly the lowest one's energy, and a gap in r²SCAN+U that is about 0.4 eV wider.", "Against the structure on which the magnetic orders were first compared, the lowest one's relaxation strains the crystal by up to 4.2% and shifts atoms by up to 0.80 Å."]}, "run_times": {"this_property": ["r²SCAN+U single point, 6 runs (24 atoms, 30 k-points, spin-polarised): 17 to 27 s each on 4 vCPUs (AMD EPYC), summing to 2.3 min.", "r²SCAN+U single point, 8 runs (48 atoms, spin-polarised): from 14 s (20 k-points) to 19 s (16 k-points) on 16 vCPUs, summing to 2.1 min.", "UppASD, classical Heisenberg Monte Carlo temperature scan with the model's ground state and spin waves (8 spins and 56 couplings per cell, supercells of some thousands of spins): 17 s on 16 vCPUs (Intel Xeon).", "Together these used 48 vCPU-minutes."]}}